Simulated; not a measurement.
{"fragment": "CCCHCHCHO", "formula": "C5H3O", "face": "Cu(111)", "about": "Part of a network of reactions for the thermal atomic layer deposition of Cu on itself. The slab was cut from the crystal at rev-vdW-DF2's lattice (a = 3.608 Å), and is 6.2 Å thick, with its lowest 50% of atoms held. In rev-vdW-DF2's tests of this slab with Cl, CO and an adatom, a finer k-mesh than the energies' moved an energy of adsorption by up to 0.02 eV (1.4%), a wider cell (where the site was the same) by 0.03 eV (2.2%), and more held layers by 0.04 eV (3.0%), where the percentages are of those energies' mean size.", "method": "Plane-wave PAW DFT. rev-vdW-DF2 made the structures and vibrations, from starts that learned potentials proposed, and r²SCAN+rVV10, optB88-vdW and RPBE are single points on those structures. optB88-vdW is close kin to rev-vdW-DF2, so their agreement shows little, and RPBE has no dispersion, so it binds large fragments too weakly. A star marks what is adsorbed. Each fragment is alone in its cell on a clean face, where a film that grows is crowded and rough. Energies are electronic, with no zero-point energy unless they say so. The slab is Cu64, with its lowest 32 atoms held, in a cell of 0.90 nm² by 25 Å, with a dipole correction. Its k-mesh is 2×2 shifted for structures and 4×4 shifted for energies, which are extrapolated from a Gaussian smearing of 0.2 eV. Each energy had a search for lower electronic states. rev-vdW-DF2's also tested for a magnet, and the other methods have spin only where it found one. Free molecules and solids were relaxed in rev-vdW-DF2 too, in cells and meshes of their own, and each method has one cutoff for them and the slab. Atoms count as bonded within 1.22 times the sum of their covalent radii plus 0.1 Å, and hollows of different stacking aren't told apart. Wavenumbers are with the slab held still, so by the reduced mass the stretch of a bond to one of its atoms is too low, by up to about half where that atom is much the lighter.", "search": "The learned potential PET-MAD relaxed 112 starts, which were made by docking it at random sites. It then tried 96 changes to the lowest. Another learned potential relaxed 144 more starts. DFT relaxed 5 of the proposed structures.", "known_errors": ["Against 9 binding energies of H, O and small molecules on Ru, Rh and Ir, derived from measurements, the mean absolute error was 0.33 eV (29% of the mean size) in rev-vdW-DF2, 0.49 (43%) in r²SCAN+rVV10, 0.33 (29%) in optB88-vdW and 0.29 (25%) in RPBE. In rev-vdW-DF2, all of them were too strong. RPBE's error is mostly that of NH₃ and two alkanes, which it binds too weakly or not at all. In rev-vdW-DF2, 7 differences between them of over 0.2 eV (0.61 on average) were 25% off, and 100% had the right sign. So rev-vdW-DF2 missed our pass mark (0.2 eV and 25%, with differences under 50% off and 85% right in sign). Trends between faces are barely tested. No measured case had a halogen, a precursor or a large ligand, or was on Mo or a compound.", "A random 75 early fragments were searched again, about three times as hard and from another seed. In rev-vdW-DF2 that found a state over 0.1 eV lower (3% of a mean formation energy) in 6 of them, by at most 0.8 eV. The larger ones among them had had about 50 to 65 starts on PET-MAD, where later ones have 112."], "first_starts_that_became_something_else_on_PET-MAD": {"cyclo[CCCH(CHCHO)]*": 1, "cyclo[CCCH(CHO)CH]*": 1}, "formation_energy_eV": {"reaction": "5 CH4(g) + H2O(g) → CCCHCHCHO* + 9.5 H2(g)", "rev-vdW-DF2": 7.98, "r²SCAN+rVV10": 8.57, "optB88-vdW": 7.78, "RPBE": 9.47, "range": "1.69 eV, 20% of their mean size (0.79 eV without RPBE)", "signs": "agree"}, "in_rev-vdW-DF2": {"bonded": "C to 3 Cu; O to 1 Cu", "bonds_to_the_slab_Å": {"C1–Cu(s)": [1.97, 2.01, 2.04], "O9–Cu(s)": [2.0]}, "own_bonds_Å": {"C1–C2": 1.27, "C2–C3": 1.37, "C3–H4": 1.1, "C3–C5": 1.39, "C5–H6": 1.09, "C5–C7": 1.41, "C7–H8": 1.11, "C7–O9": 1.27}, "bader_charge_e": -0.79, "bader_charges_e": {"C1": -0.33, "C2": -0.29, "C3": 0.07, "H4": 0.06, "C5": -0.01, "H6": 0.03, "C7": 0.78, "H8": 0.03, "O9": -1.13}, "work_function_eV": {"clean": 5.02, "with_it": 4.24}, "d_band_centre_of_the_bonded_atoms_when_clean_eV": -2.44, "largest_move_of_a_slab_atom_Å": 0.11, "wavenumbers_cm-1": "42 72 96 132 167 225 242 276 330 361 438 526 721 836 875 924 944 1059 1171 1295 1379 1429 1506 1866 2915 3025 3099", "poses_and_their_eV_above_it_on_the_structures_mesh": [["C to 3 Cu; O to 1 Cu", 0.0], ["C to 3 Cu; O to 3 Cu", 0.03], ["C to 3 Cu; C to 2 Cu; C to 1 Cu (×2); O to 1 Cu", 0.11], ["C to 3 Cu; C to 2 Cu; C to 1 Cu (×2); O to 1 Cu", 0.15]], "structure_Å": "C1 0.00 0.00 1.38; C2 0.51 0.40 2.47; C3 0.96 0.89 3.67; H4 0.20 1.02 4.45; C5 2.26 1.31 3.97; H6 2.45 1.78 4.93; C7 3.35 1.19 3.08; H8 4.30 1.70 3.34; O9 3.29 0.53 2.00; Cu(s) -0.04 -1.47 0.08; Cu(s) -1.33 0.77 0.09; Cu(s) 1.27 0.83 0.01; Cu(s) 3.85 0.79 0.10"}, "run_times": ["a search for a fragment's poses with the learned potential PET-MAD (73 atoms): 575 s on 16 vCPUs (AMD EPYC).", "relaxations with a learned potential, and not DFT (73 atoms): 19 s on one shared H100.", "rev-vdW-DF2 relaxation of a slab, 6 runs (64 to 73 atoms): 33 to 944 s each on 16 vCPUs (AMD EPYC, Intel Xeon).", "rev-vdW-DF2 single point on a slab, with a search for lower electronic states, 4 runs (64 to 73 atoms): 22 to 980 s each on 16 vCPUs (AMD EPYC, Intel Xeon).", "r²SCAN+rVV10 single point on a slab, with a search for lower electronic states, 2 runs (64 to 73 atoms): 210 to 399 s each on 16 vCPUs (AMD EPYC, Intel Xeon).", "optB88-vdW single point on a slab, with a search for lower electronic states, 2 runs (64 to 73 atoms): 73 to 103 s each on 16 vCPUs (AMD EPYC, Intel Xeon).", "RPBE single point on a slab, with a search for lower electronic states, 2 runs (64 to 73 atoms): 50 to 70 s each on 16 vCPUs (AMD EPYC).", "rev-vdW-DF2 force constants of an adsorbate by finite differences in the DFT code, 2 runs (73 atoms): 444 to 1,107 s each on 16 vCPUs (Intel Xeon)."]}